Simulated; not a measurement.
{"formula": "HfSnO4", "space_group": "Cmmm", "property": "point defect", "of": {"defect": "Hf on Sn's site"}, "method": {"name": "r²SCAN supercell at one k-point, searched from several starting structures in PBEsol, relaxed in VASP, given its energies by single points in our DFT code, corrected for its size, and set against HSE06's band edges", "program": "VASP 6.6.1 for the supercells' structures, with our DFT code for their energies, our DFT code for the band edges and the permittivity, and pydefect 0.10.1 for the correction", "known_error": "This sort of defect wasn't checked systematically, but donors' levels deeper than 0.1 eV were 0.4 eV from measured ones on average, and anion vacancies' 0.6 eV; formation energies were 0.5 eV off for Schottky and Frenkel pairs, nearly all in halides, and a like calculation of neutral oxygen vacancies was 0.8 eV off. All those tests but the oxygen vacancies' had VASP's energies for the supercells, and not our DFT code's. The cells weren't relaxed again in our DFT code, which would usually change the energies only slightly."}, "notes": ["Charges from +2 to −2 were calculated, in a supercell of 72 atoms whose images lie 9.6 Å apart. There, at one mean-value k-point, away from Γ, VASP relaxed 16 defect structures with PBEsol, and then, with r²SCAN, the best at each charge that the defect held. A relaxation stops, often at its first step in the second functional, once it is predicted to gain under 4 meV more in the first or 8 meV in the second, and that gain is counted. One that runs out of steps may have up to 50 meV left. The size correction (after Kumagai and Oba) uses a static permittivity of 14.2 to 17.7 by axis.", "Where Hf has a partly filled d or f shell, its levels are less sure, since r²SCAN misplaces such a shell.", "O₂ is taken as no richer than at 1000 K and 1 bar, and all else is at 0 K.", "An electron that might trap itself beside it wasn't sought. Only the nearest neighbours are listed, so longer bonds may be left out. HSE06 often makes so wide a gap too narrow, by a few tenths of an eV or, in the widest, by over 2 eV, so levels may lie further from one edge or both than is given, and one just inside the true gap may be missed. The edges' error also passes into the formation energies of charged states, and of those with a shallow or localised carrier.", "The remaining notes are on the crystal's structure and ground state.", "The gap in r²SCAN is typically 20 to 30% too narrow, by our tests."], "caution": "Some of these results are doubtful; see the notes after them.", "structure": {"cell": {"a": 6.779, "b": 6.831, "c": 3.201}, "sites": [["Hf", "2a", 0, 0, 0], ["Sn", "2c", 0.5, 0, 0.5], ["O", "4h", 0.1957, 0, 0.5], ["O", "4i", 0, 0.3062, 0]], "relaxed_in": "r²SCAN", "starting_structure": "a calculated one, made by putting other elements into a structure from the Materials Project or the Crystallography Open Database and relaxing it with the learned potential PET-OMat"}, "values": {"host_band_gap_eV": 4.12, "stable_charges": [0], "transition_levels": [], "formation_energy_with_fermi_level_at_valence_band_top_eV": {"0": 0.25}, "formation_energy_with_fermi_level_in_mid_gap_eV": 0.25, "growth_for_these_energies": {"favours_the_defect": "most", "chemical_potentials_from_elements_at_0_K_eV": {"Hf": -9.21, "Sn": -3.41}, "in_equilibrium_with": ["the phases into which the crystal would decompose, in its place", "solid HfO₂ from the Materials Project", "solid SnO₂ from the Materials Project"]}}, "ground_state": {"method": "r²SCAN", "program": "our DFT code", "energy_above_hull_meV_per_atom": 26, "magnetic_order": "none"}, "notes_on_the_results": {"notes": ["Aligned by the mean electrostatic potential, HSE06's valence-band top lies 0.79 eV below r²SCAN's, and its conduction-band bottom 0.29 eV above r²SCAN's, whose gap is 3.04 eV with the supercell's settings. These values leave out spin–orbit coupling, which hardly changes the ground state's gap. Unless it is said below, a deep level stays put while those edges move, so its depth changes by that edge's shift.", "The formation energies and levels are from single points in our DFT code with r²SCAN, at the same k-point, on the structures that VASP relaxed: the perfect cell's and the defect's at charges of +2 and 0, and also as the trapped hole distorts it. The elements' energies are our DFT code's too, as the chemical potentials are. The structures, the spins, the orbitals that decide which states count and the relaxation that follows a capture are VASP's. So are r²SCAN's own gap and band edges above, and the energy by which the perfect crystal traps a carrier, which therefore compares only roughly with the energies here.", "At a charge of 0, it has 6 O at 2.08 Å, where Sn had 6 O at 2.07 Å. At a charge of +1 the defect has the localised hole. 76% of its orbital is on one O. The O's 2 bonds to Hf, of 2.08 Å, lengthen by between 0.14 and 0.18 Å, and its bond to Sn, of 2.08 Å, lengthens by 0.07 Å.", "At a charge of +2 it or the atoms near it can rearrange, but the best such structure that was found misses being stable by 0.65 eV where it comes nearest: it has 6 O at 1.95 to 2.23 Å, where Sn had 6 O at 2.07 Å, and lies 0.3 Å off the site, and one O atom has moved 1.1 Å off its site, and two O have formed a bond of 1.50 Å.", "These energies put the crystal 26 meV per atom above its competing phases of other formulas, which is within the functional's error, so it is taken as level with them, which narrows the chemical potentials' range or fixes them.", "The following capture's numbers are only for information, and aren't settled, since the energy of one of its two charges isn't. At a charge of +1 the defect can capture an electron from the conduction-band bottom, which frees 3.73 eV. The atoms then move, by 3.4 amu^½ Å in mass-weighted distance, and give 1.17 eV to phonons, so the emission peaks at 2.56 eV. Of that relaxation, 0.35 eV is the correction for the cell's size, mostly for the ions' polarisation beyond it. The motion and its forces are only those within the cell. By the forces that set off that motion, the phonons' mean energy is 48 meV, and so the Huang–Rhys factor is 25. That makes the band 0.56 eV wide at half its height in the cold, and 0.65 eV at 300 K. The two states' parabolas cross 1.4 eV up, which is the classical barrier to capture without light. Any error in HSE06's gap passes into these energies.", "A hole traps itself beside it by 0.36 eV, and in the perfect crystal by 0.29 eV, both by VASP, so the defect hardly binds it, and the energy and levels at a charge of +1 aren't counted.", "These numbers aren't settled, and are only for information. With the Fermi level at the valence-band top, the formation energy came out at 0.52 eV at a charge of +2 and −0.13 eV at +1. A localised carrier's energy is from an orbital of the distorted cell without it, and moves with its band edge from r²SCAN to HSE06. Counted from the valence-band top, the runs put the level (+1/0) at 0.38 eV."]}, "run_times": {"this_property": ["Our DFT code, r²SCAN single point, 5 runs: from 15 s (6 atoms, 128 k-points) to 63 s (72 atoms, 1 k-point) on 4 vCPUs, summing to 2.8 min.", "Our DFT code, HSE06 single point (6 atoms, 64 k-points): 5 s on 16 vCPUs (AMD EPYC).", "Our DFT code, r²SCAN single point with band energies, 2 runs (6 atoms, 250 k-points): 7 s (bands at 4 k-points) and 10 s (bands at 22 k-points) on 4 vCPUs (Intel Xeon).", "Our DFT code, r²SCAN DFPT Γ-point phonons, permittivity and Born charges with their ground state (6 atoms, 128 k-points, further k-points of its own for the field's response): 26 s on 4 vCPUs (Intel Xeon 6975P-C).", "pydefect, finite-size charge corrections, 17 runs: 2 to 4 s each on 4 vCPUs, summing to 46 s.", "Its runs, timed or not, include those on the perfect crystal, and any on an element, but not those behind its hull of competing phases."]}}